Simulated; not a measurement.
{"formula": "ZnSeO3", "space_group": "Pnma", "property": "phonon spectrum", "method": {"name": "harmonic phonons by finite displacements in r²SCAN", "program": "The DFT code for the forces and phonopy 4.13 for the interpolation, with our own scripts for the force constants and sums", "known_error": "In our tests of r²SCAN on insulators without moments, the highest optical frequency at Γ, without any longitudinal shift, was typically 1.3% from the measured one (91 crystals) and the entropy at 298 K 1.2% (62), with nine in ten within about 6 and 4%, but one soft polar mode was 30% too low."}, "notes": ["The force constants are from frozen waves at 9 distinct wavevectors, on a superlattice that is at least 15 Å across.", "The LO–TO splitting is from Born charges and ε∞ found by perturbation theory with r²SCAN.", "The optical frequencies at Γ are without the shift of the longitudinal modes.", "The sums over the modes are given whether or not the crystal survives to each temperature, and leave out anharmonicity and thermal expansion.", "An instability between the calculated wavevectors could be missed, as could a weak one to a uniform strain.", "The Debye temperature is that of a Debye spectrum with the same mean frequency, and can lie far from the usual one, which rests on the sound waves.", "The dispersion's lines are in the reciprocal axes of the conventional cell, and run from Γ up to the wave that doubles the primitive cell. A point with * is interpolated, which is least sure for the lowest branches, and can make a real mode imaginary. At ζ = 0 the longitudinal modes have their shift for that direction.", "Wavevectors q are in the reciprocal axes of the conventional cell.", "The remaining notes are on the crystal's structure and ground state.", "A real form can lie above another if it is made at high pressure or temperature. DFT can also misrank two forms, as r²SCAN puts rutile above anatase, and hcp Co above bcc.", "The gap in r²SCAN is typically 20 to 30% too narrow, by our tests."], "caution": "The crystal's structure or ground state is in some doubt; see the notes after the results.", "values": {"has_imaginary_modes": false, "highest_frequency_cm-1": 798, "optical_frequencies_at_gamma_cm-1": [89, 97, 97, 98, 116, 124, 132, 136, 140, 152, 152, 161, 163, 165, 166, 171, 185, 196, 200, 207, 217, 228, 234, 236, 247, 269, 282, 285, 290, 298, 307, 308, 360, 374, 379, 394, 396, 402, 406, 406, 433, 449, 454, 464, 491, 642, 646, 652, 670, 672, 679, 686, 741, 751, 752, 757, 785], "highest_longitudinal_frequency_at_gamma_cm-1": 798, "frequencies_at_zone_boundary_cm-1": {"q = (0, 1/2, 0)": [59, 59, 72, 72, 98, 98, 109, 109, 112, 112, 137, 137, 148, 148, 152, 152, 161, 161, 193, 193, 214, 214, 220, 220, 242, 242, 246, 246, 275, 275, 280, 280, 300, 300, 358, 358, 382, 382, 383, 383, 405, 405, 419, 419, 459, 459, 478, 478, 650, 650, 669, 669, 677, 677, 747, 747, 761, 761, 772, 772], "q = (1/2, 0, 0)": [70, 70, 71, 71, 101, 101, 110, 110, 122, 122, 146, 146, 157, 157, 164, 164, 169, 169, 186, 186, 190, 190, 213, 213, 219, 219, 241, 241, 271, 271, 281, 281, 308, 308, 353, 353, 363, 363, 396, 396, 396, 396, 436, 436, 455, 455, 503, 503, 642, 642, 661, 661, 687, 687, 707, 707, 755, 755, 788, 788], "q = (1/2, 0, 1/2)": [70, 70, 104, 104, 110, 110, 116, 116, 117, 117, 128, 128, 135, 135, 144, 144, 190, 190, 191, 191, 201, 201, 208, 208, 232, 232, 251, 251, 278, 278, 281, 281, 283, 283, 341, 341, 357, 357, 406, 406, 412, 412, 428, 428, 447, 447, 463, 463, 667, 667, 679, 679, 684, 684, 694, 694, 765, 765, 788, 788], "q = (0, 0, 1/2)": [72, 72, 83, 83, 101, 101, 110, 110, 113, 113, 133, 133, 156, 156, 171, 171, 179, 179, 181, 181, 201, 201, 214, 214, 218, 218, 254, 254, 278, 278, 280, 280, 294, 294, 318, 318, 360, 360, 399, 399, 407, 407, 437, 437, 456, 456, 468, 468, 653, 653, 668, 668, 697, 697, 732, 732, 764, 764, 778, 778], "q = (0, 1/2, 1/2)": [83, 83, 87, 87, 94, 94, 103, 103, 117, 117, 124, 124, 157, 157, 168, 168, 181, 181, 186, 186, 201, 201, 213, 213, 247, 247, 250, 250, 261, 261, 285, 285, 296, 296, 306, 306, 377, 377, 387, 387, 405, 405, 438, 438, 461, 461, 462, 462, 654, 654, 658, 658, 716, 716, 720, 720, 768, 768, 776, 776], "q = (1/2, 1/2, 0)": [90, 90, 90, 90, 98, 98, 98, 98, 121, 121, 121, 121, 166, 166, 166, 166, 174, 174, 174, 174, 192, 192, 192, 192, 243, 243, 243, 243, 283, 283, 283, 283, 322, 322, 322, 322, 386, 386, 386, 386, 411, 411, 411, 411, 479, 479, 479, 479, 668, 668, 668, 668, 686, 686, 686, 686, 774, 774, 774, 774], "q = (1/2, 1/2, 1/2)": [94, 94, 94, 94, 111, 111, 111, 111, 120, 120, 120, 120, 143, 143, 143, 143, 185, 185, 185, 185, 201, 201, 201, 201, 252, 252, 252, 252, 270, 270, 270, 270, 311, 311, 311, 311, 381, 381, 381, 381, 430, 430, 430, 430, 454, 454, 454, 454, 664, 664, 664, 664, 698, 698, 698, 698, 777, 777, 777, 777]}, "dispersion_cm-1": {"(ζ, 0, 0)": {"ζ = 0": [0, 0, 0, 92, 97, 97, 98, 116, 124, 132, 136, 140, 152, 152, 161, 163, 166, 171, 176, 185, 200, 203, 207, 228, 234, 236, 240, 247, 269, 282, 290, 290, 298, 307, 308, 360, 374, 387, 394, 396, 402, 406, 406, 433, 449, 464, 491, 515, 642, 646, 652, 670, 672, 679, 689, 741, 751, 752, 785, 798], "ζ = 1/4*": [38, 38, 74, 87, 92, 96, 103, 115, 123, 123, 135, 148, 149, 159, 159, 163, 170, 174, 179, 185, 197, 200, 209, 219, 221, 223, 243, 257, 267, 273, 284, 287, 302, 309, 323, 360, 373, 380, 385, 396, 397, 404, 421, 442, 445, 462, 495, 511, 641, 645, 654, 669, 682, 683, 689, 731, 752, 754, 785, 795], "ζ = 1/2": [70, 70, 71, 71, 101, 101, 110, 110, 122, 122, 146, 146, 157, 157, 164, 164, 169, 169, 186, 186, 190, 190, 213, 213, 219, 219, 241, 241, 271, 271, 281, 281, 308, 308, 353, 353, 363, 363, 396, 396, 396, 396, 436, 436, 455, 455, 503, 503, 642, 642, 661, 661, 687, 687, 707, 707, 755, 755, 788, 788]}, "(0, ζ, 0)": {"ζ = 0": [0, 0, 0, 89, 97, 97, 98, 116, 124, 132, 136, 140, 152, 152, 163, 165, 166, 171, 185, 196, 200, 207, 217, 220, 228, 234, 236, 259, 269, 282, 285, 290, 298, 307, 324, 360, 374, 379, 394, 396, 402, 406, 406, 433, 454, 464, 474, 491, 642, 652, 670, 672, 679, 686, 741, 751, 752, 757, 766, 785], "ζ = 1/4*": [30, 35, 52, 89, 91, 100, 100, 111, 114, 137, 139, 140, 146, 148, 149, 163, 164, 171, 179, 198, 209, 214, 218, 221, 226, 239, 239, 264, 270, 271, 285, 289, 294, 316, 324, 367, 378, 381, 389, 398, 398, 402, 408, 430, 455, 468, 468, 487, 643, 657, 662, 674, 679, 681, 744, 749, 758, 759, 765, 781], "ζ = 1/2": [59, 59, 72, 72, 98, 98, 109, 109, 112, 112, 137, 137, 148, 148, 152, 152, 161, 161, 193, 193, 214, 214, 220, 220, 242, 242, 246, 246, 275, 275, 280, 280, 300, 300, 358, 358, 382, 382, 383, 383, 405, 405, 419, 419, 459, 459, 478, 478, 650, 650, 669, 669, 677, 677, 747, 747, 761, 761, 772, 772]}, "(0, 0, ζ)": {"ζ = 0": [0, 0, 0, 89, 97, 98, 115, 116, 124, 132, 136, 140, 152, 155, 161, 163, 165, 171, 185, 196, 200, 207, 214, 217, 234, 236, 239, 247, 269, 282, 285, 298, 307, 308, 308, 374, 375, 379, 394, 396, 402, 406, 406, 433, 449, 454, 484, 491, 642, 646, 652, 670, 679, 686, 741, 751, 752, 757, 774, 791], "ζ = 1/4*": [47, 51, 81, 89, 90, 108, 109, 110, 113, 128, 130, 134, 149, 158, 163, 172, 172, 176, 178, 190, 204, 206, 209, 211, 228, 238, 238, 249, 268, 279, 287, 293, 296, 298, 302, 366, 368, 373, 388, 402, 402, 405, 417, 442, 448, 453, 477, 484, 644, 659, 663, 664, 673, 709, 728, 746, 756, 764, 770, 787], "ζ = 1/2": [72, 72, 83, 83, 101, 101, 110, 110, 113, 113, 133, 133, 156, 156, 171, 171, 179, 179, 181, 181, 201, 201, 214, 214, 218, 218, 254, 254, 278, 278, 280, 280, 294, 294, 318, 318, 360, 360, 399, 399, 407, 407, 437, 437, 456, 456, 468, 468, 653, 653, 668, 668, 697, 697, 732, 732, 764, 764, 778, 778]}}, "density_of_states": {"bin_width_cm-1": 40, "percent_of_modes": [0, 3, 11, 10, 10, 7, 8, 7, 2, 7, 7, 6, 1, 0, 0, 0, 7, 5, 2, 6]}, "mean_frequency_cm-1": 339, "mean_frequency_by_element_cm-1": {"Zn": 148, "Se": 262, "O": 428}, "debye_temperature_of_the_mean_frequency_K": 650, "widest_gap_cm-1": 126, "branch_groups": [{"branches": 48, "range_cm-1": [0, 515], "kinetic_energy_percent": {"O": 54, "Zn": 25, "Se": 21}}, {"branches": 12, "range_cm-1": [641, 798], "kinetic_energy_percent": {"O": 85, "Se": 15}}], "zero_point_energy_meV_per_atom": 63.1, "vibrational_free_energy_meV_per_atom": {"50 K": 63, "100 K": 61, "200 K": 50, "298 K": 32, "600 K": -61, "1000 K": -240}, "vibrational_entropy_J_per_K_mol_atoms": {"50 K": 1.5, "100 K": 5.7, "200 K": 14.4, "298 K": 21.5, "600 K": 36.6, "1000 K": 48.8}, "isochoric_heat_capacity_J_per_K_mol_atoms": {"50 K": 3.5, "100 K": 9.1, "200 K": 15.9, "298 K": 19.5, "600 K": 23.2, "1000 K": 24.3}, "isochoric_specific_heat_at_298_K_J_per_g_K": 0.506, "mean_on_site_force_constant_N_per_m": {"Zn": 105, "Se": 520, "O": 211}, "rms_displacement_along_one_axis_at_298_K_Å": {"Zn": 0.095, "Se": 0.073, "O": 0.087}, "rms_displacement_along_one_axis_at_0_K_Å": {"Zn": 0.046, "Se": 0.036, "O": 0.057}, "rms_displacement_by_axis_at_298_K_Å": {"Zn": {"a": 0.091, "b": 0.092, "c": 0.101}, "Se": {"a": 0.07, "b": 0.078, "c": 0.07}, "O": {"a": 0.091, "b": 0.086, "c": 0.086}}}, "measured": ["Measured on ZnSeO3 (phase not stated): standard entropy 23.5 cal/(mol K), or 19.7 J/(K·mol of atoms) (298 K).", "Measured on ZnSeO3 (phase not stated): standard entropy 23.5 cal/(mol K) (298 K)."], "structure": {"cell": {"a": 5.929, "b": 7.661, "c": 5.046}, "sites": [["Zn", "4a", 0, 0, 0], ["Se", "4c", 0.0271, 0.25, 0.484], ["O", "4c", 0.0743, 0.25, 0.8203], ["O", "8d", 0.1878, 0.0777, 0.3679]], "relaxed_in": "r²SCAN", "starting_structure": "a calculated one from the Materials Project"}, "ground_state": {"method": "r²SCAN", "program": "dft", "energy_above_hull_meV_per_atom": 44, "magnetic_order": "none"}, "notes_on_the_results": {"notes": ["The zone's boundary is listed only where a wave doubles the cell. The softest mode there has 42% of its kinetic energy on Se, 38% on Zn and 21% on O, and moves the atoms mostly along a.", "The remaining notes are on the crystal's structure and ground state.", "The crystal lies 44 meV per atom above another structure of this formula, a measured one (COD 9017370) in space group Pbca."]}, "run_times": {"this_property": ["r²SCAN single point, 21 runs (20 atoms, 64 k-points): 11 to 24 s each on 4 vCPUs (AMD EPYC), summing to 6.6 min.", "r²SCAN single point, 90 runs: from 11 s (40 atoms, 32 k-points) to 63 s (80 atoms, 16 k-points) on 16 vCPUs, summing to 35 min.", "r²SCAN DFPT permittivity and Born charges with their ground state (20 atoms, 54 k-points, further k-points of its own for the field's response): 12 s on 16 vCPUs (AMD EPYC).", "phonopy, phonon spectrum and thermal properties from given force constants (20 atoms): 4 s on 4 vCPUs (AMD EPYC).", "phonopy, phonon density of states from given force constants (20 atoms): 2 s on 4 vCPUs (AMD EPYC).", "phonopy, phonon dispersion from given force constants (20 atoms): 2 s on 4 vCPUs (AMD EPYC).", "Together these used 9.8 vCPU-hours."]}}